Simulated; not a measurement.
{"formula": "K2Li2ThTe4", "space_group": "C2/m", "property": "relaxed structure and formation energy", "method": {"name": "r²SCAN+rVV10", "program": "our DFT code"}, "notes": ["A learned potential took the relaxation's first steps, and DFT finished it. No distortion of lower symmetry was looked for, except any that an order of spins or orbitals brings, so the crystal may be unstable against one.", "The values with spin–orbit coupling rest on a further run, with no atom moved. All the others leave it out. In our tests on ThN and ThTe, the coupling raised the formation energy by 0.01 eV per atom in our DFT code, but by 0.06 and 0.03 in VASP.", "The hull is built from a list of measured and predicted phases of these elements, in the same method. Most of those were relaxed by a learned potential and then loosely by DFT, which in a few left the potential's cell as it was.", "In our tests the cohesive energies of Th to Cm missed by up to 1 eV per atom.", "A label such as Te1 counts that element's sites, in the structure's order.", "The formation energy is relative to bcc K, bcc Li, fcc Th and trigonal Te.", "Our list of phases has no other structure of this formula, so none was compared.", "Thorium has no stable isotope, so this crystal is radioactive.", "The gap in r²SCAN+rVV10 is typically 20 to 30% too narrow, by our tests.", "With spin–orbit coupling a gap in r²SCAN+rVV10 is usually too narrow, so it needn't be nearer the real one than the gap without."], "values": {"formation_energy_eV_per_atom": -1.37, "energy_above_hull_meV_per_atom": 3, "cohesive_energy_eV_per_atom": 3.75, "band_gap_eV": 1.77, "gap_is_direct": true, "least_direct_gap_eV": 1.77, "density_g_per_cm3": 4.72, "volume_Å3_per_atom": 32.65, "magnetic_order": "none", "formation_energy_with_spin_orbit_eV_per_atom": -1.366, "band_gap_with_spin_orbit_eV": 1.59, "least_direct_gap_with_spin_orbit_eV": 1.59, "dimensions_of_bonding": 3, "is_polar": false, "nearest_neighbours_Å": {"Li–Te": 2.77, "Th–Te": 3.13, "K–Te": 3.56}, "neighbours": {"K": "7 Te at 3.56 to 3.74 Å", "Li": "4 Te (2 at 2.77, 1 at 2.78 and 1 at 2.82 Å) [LiTe₄ tetrahedron]", "Th": "6 Te (2 at 3.13 and 4 at 3.15 Å) [ThTe₆ octahedron]", "Te1": "3 Li (2 at 2.77 and 1 at 2.82 Å), 1 Th at 3.13 Å and 3 K (2 at 3.56 and 1 at 3.63 Å)", "Te2": "1 Li at 2.78 Å, 2 Th at 3.15 Å and 4 K (2 at 3.72 and 2 at 3.74 Å)"}, "shortest_distances_of_other_pairs_Å": {"Li–Li": 3.13, "Li–Th": 3.82, "K–Li": 3.84}, "lowest_mixture_of_other_formulas": [{"formula": "K2ThTe3", "space_group": "C2/m", "share_of_atoms": 0.667, "formation_energy_eV_per_atom": -1.471, "structure_is_by_analogy": true}, {"formula": "Li2Te", "space_group": "Fm-3m", "share_of_atoms": 0.333, "formation_energy_eV_per_atom": -1.178, "structure_is_from": "the Materials Project"}], "energy_above_that_mixture_meV_per_atom": 3}, "structure": {"cell": {"a": 16.547, "b": 4.558, "c": 8.337, "beta": 110.82}, "sites": [["K", "4i", 0.1375, 0, 0.563], ["Li", "4i", 0.3164, 0, 0.009], ["Th", "2a", 0, 0, 0], ["Te", "4i", 0.2008, 0, 0.1885], ["Te", "4i", 0.484, 0, 0.2471]], "relaxed_in": "r²SCAN+rVV10", "before_relaxation": {"source": "a calculated one from the Alexandria database", "space_group": "C2/m", "cell": {"a": 16.703, "b": 4.599, "c": 8.436, "beta": 110.43}, "sites": [["K", "4i", 0.139, 0, 0.5647], ["Li", "4i", 0.3176, 0, 0.0108], ["Th", "2a", 0, 0, 0], ["Te", "4i", 0.1991, 0, 0.1843], ["Te", "4i", 0.4844, 0, 0.2444]]}}, "notes_on_the_results": {"notes": ["Through its 4 Te, Li shares edges with 2 Li and 2 Th, and corners with 2 Li (Li–Te–Li 111°) and 1 Th. Through its 6 Te, Th shares edges with 4 Li and 2 Th, and corners with 2 Li. That count leaves out K.", "No moments survive from a start with parallel spins.", "The band gap is direct, at Γ."], "on_the_method": {"known_error": "On compounds with a large volume per atom in our tests, it missed measured formation enthalpies by 0.06 eV per atom and volumes by 1.7% on average. Its competing phases and elements may have used any of our builds. Put on one zero, their energies agreed within 0.13 meV per atom in nine of ten, but about one magnetic run in fifty ended in another state."}}, "run_times": {"relaxation_and_ground_state": ["The learned potential PET-MAD, first guess at the structure, which DFT may not use (9 atoms): 12 s on 4 vCPUs (Intel Xeon).", "Our DFT code, r²SCAN+rVV10 single point, 3 runs (9 atoms): from 8 s (24 k-points) to 18 s (128 k-points) on 4 vCPUs (AMD EPYC), summing to 44 s.", "Our DFT code, r²SCAN+rVV10 relaxation (9 atoms, 36 k-points, 4 steps): 7 s on 16 vCPUs (Intel Xeon).", "Our DFT code, r²SCAN+rVV10 single point with band energies (9 atoms, 36 k-points, bands at 85 k-points): 8 s on 16 vCPUs (AMD EPYC).", "Our DFT code, r²SCAN+rVV10 single point with band energies (9 atoms, 36 k-points, bands at 13 k-points): 8 s on 4 vCPUs (AMD EPYC).", "Our DFT code, r²SCAN+rVV10+SOC single point with band energies, 2 runs (9 atoms, 24 k-points): 8 s (bands at 11 k-points) and 10 s (with a search for the band edges over many further k-points) on 16 vCPUs.", "Together these used 13 vCPU-minutes."]}}